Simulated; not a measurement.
{"formula": "Sr3SnAs4", "space_group": "Pnma", "property": "point defect", "of": {"defect": "Ge on As's site", "site": ["As", "8d", 0.1304, 0.5327, 0.9603]}, "method": {"name": "HSE06 supercell at one k-point, with the atoms held where r²SCAN+rVV10 left them after a search in PBEsol, and corrected for its size", "program": "VASP 6.6.1, with our DFT code for the band gap and the permittivities, our DFT code for the step to the valence-band top, and pydefect 0.10.1 for the correction", "known_error": "Only two deep acceptors' levels were checked, which were 0.06 and 0.13 eV deeper than measured. Any check of this hybrid's levels against measurement, here or in the notes, used r²SCAN's step from the supercell's highest filled level to the valence-band top. None was repeated with the hybrid's own step, which is used here. That step is calculated in our DFT code, and is taken to be the same in VASP."}, "notes": ["Only the nearest neighbours are listed, so longer bonds may be left out."], "caution": "Some of these results are doubtful; see the notes after them.", "structure": {"cell": {"a": 8.546, "b": 10.811, "c": 9.982}, "sites": [["Sr", "4c", 0.156, 0.25, 0.0903], ["Sr", "8d", 0.0514, 0.5536, 0.3102], ["Sn", "4c", 0.265, 0.25, 0.5425], ["As", "4c", 0.0205, 0.25, 0.3897], ["As", "4c", 0.1849, 0.25, 0.7879], ["As", "8d", 0.1304, 0.5327, 0.9603]], "relaxed_in": "r²SCAN+rVV10", "starting_structure": "a calculated one from the Alexandria database"}, "values": {"host_band_gap_eV": 1.15, "stable_charges": [1, 0, -1], "transition_levels": [{"charges": "+1/0", "above_valence_band_eV": 0.05, "below_conduction_band_eV": 1.1}, {"charges": "0/-1", "above_valence_band_eV": 0.28, "below_conduction_band_eV": 0.87}]}, "ground_state": {"method": "r²SCAN+rVV10", "program": "our DFT code", "energy_above_hull_meV_per_atom": 83, "magnetic_order": "none"}, "notes_on_the_results": {"notes": ["Charges from +1 to −1 were calculated, in a supercell of 64 atoms whose images lie 13.1 Å apart. There, at one mean-value k-point, away from Γ, VASP relaxed eleven defect structures with PBEsol, and then, with r²SCAN+rVV10, the best at each charge that the defect held. A relaxation stops, often at its first step in the second functional, once it is predicted to gain under 4 meV more in the first or 8 meV in the second, and that gain is counted. One that runs out of steps may have up to 50 meV left. The size correction (after Kumagai and Oba) uses a static permittivity of 19 to 29 by axis. Of three sites it is on the one that is lowest at a charge of −1, by 0.76 and 0.78 eV in PBEsol. Its other charges were started only there, and on another site its levels may differ.", "VASP then ran HSE06 on three of the defect's structures and on the perfect cell, with the atoms held. Those are the states that were stable in r²SCAN or might become so, and the hybrid hasn't tested any other charge. The valence-band top is the perfect cell's highest level, moved by HSE06's own step from its k-point to the true top, and the gap of 1.1 eV is HSE06's by our DFT code. These values leave out spin–orbit coupling, which hardly changes the ground state's gap. The step from the perfect cell's highest filled level to the valence-band top is 0.43 eV, by two HSE06 runs in our DFT code on r²SCAN+rVV10's structures: the perfect supercell at its one k-point, and the crystal's own cell on a k-mesh. Having only one k-point shifts that level, usually downwards through the exact exchange, and counting the step from it cancels that error.", "As the Fermi level rises through the gap, the defect's charge goes from +1 to 0, then −1. (+1/0) lies 0.05 eV above the valence-band top and 1.10 eV below the conduction-band bottom. (0/−1) lies 0.28 eV above the valence-band top and 0.87 eV below the conduction-band bottom.", "Counting from the valence-band top, the study from r²SCAN+rVV10's energies, in the same gap, has (+1/0) at 0.05 eV; (0/−1) at 0.29 eV.", "At a charge of −1, it has 1 As at 2.51 Å and 1 Sn at 2.63 Å, where As had 1 As at 2.47 Å and 1 Sn at 2.64 Å. At a charge of 0, with one unpaired electron and 51% of the atoms' spin on one Ge, it has 1 As at 2.44 Å and 1 Sn at 2.68 Å, where As had 1 As at 2.47 Å and 1 Sn at 2.64 Å. At a charge of +1, it has 2 As at 2.41 to 2.80 Å and 1 Sn at 2.77 Å, where As had 1 As at 2.47 Å and 1 Sn at 2.64 Å, and lies 0.6 Å off the site.", "The charge 0 is stable by only 0.12 eV, which is within this method's error, so it may not be stable at all. The level (+1/0) lies so near the valence-band top that the charge +1 may not be stable.", "The remaining notes are on the crystal's structure and ground state.", "At its size, the gap in r²SCAN+rVV10 is typically 20 to 40% too narrow, by our tests, and can be under half the real one."]}, "run_times": {"this_property": ["Our DFT code, r²SCAN single point, 2 runs (32 atoms): 9 s (54 k-points) and 12 s (3×3×3 k-mesh) on 16 vCPUs (AMD EPYC).", "Our DFT code, r²SCAN single point with band energies, 4 runs (32 atoms, 36 k-points): from 17 s (bands at 4 k-points) to 43 s (bands at 22 k-points) on 16 vCPUs, summing to 2.0 min.", "Our DFT code, HSE06 single point with band energies (32 atoms, 8 k-points, bands at 5 k-points): 3.9 min on 32 vCPUs (AMD EPYC).", "Our DFT code, r²SCAN DFPT Γ-point phonons, permittivity and Born charges with their ground state (32 atoms, 36 k-points, 288-point k-mesh for the density and further k-points of its own for the field's response): 19 min on 32 vCPUs (Intel Xeon).", "pydefect, finite-size charge corrections, 13 runs: 1 to 4 s each on 4 vCPUs, summing to 28 s.", "Our DFT code, HSE06 single point of the perfect supercell for the step to the valence-band top (64 atoms, 1 k-point): 90 s on 16 vCPUs (Intel Xeon).", "Our DFT code, HSE06 single point with band edges for the step to the valence-band top (32 atoms, 27 k-points): 3.0 min on 16 vCPUs (Intel Xeon).", "Its runs, timed or not, include those on the perfect crystal, and the semilocal search for the defect's structures."]}}